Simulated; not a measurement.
{"formula": "IrSe2F", "space_group": "C2/m", "property": "effective masses", "method": {"name": "r²SCAN without spin–orbit coupling or phonons, as the bare bands' conductivity masses, averaged over each edge's carriers at 300 K", "program": "The DFT code and BoltzTraP2 26.3.1"}, "notes": ["A carrier's mass is the harmonic mean over directions.", "The distance to the next band is the least at one k-point, among the states within 0.1 eV of the edge.", "Coordinates of k are in the reciprocal axes of the conventional cell."], "caution": "Some of these results are doubtful; see the notes after them.", "values": {"electron_mass_mₑ": 0.4, "electron_masses_by_direction_mₑ": {"at 14° from [101]": 0.29, "along b": 0.33, "at 5° from [10−1]": 1.0}, "electron_density_of_states_mass_mₑ": 0.45, "effective_density_of_conduction_states_at_300_K_per_cm3": 7.5e+18, "conduction_bottom_at": "zone-boundary point k = (0, 1, 0.5)", "distance_to_the_next_conduction_band_eV": 0.91, "hole_mass_mₑ": 0.62, "hole_masses_by_direction_mₑ": {"at 5° from [10−1]": 0.35, "along b": 0.62, "at 14° from [101]": 2.9}, "hole_density_of_states_mass_mₑ": 1.2, "effective_density_of_valence_states_at_300_K_per_cm3": 3.4e+19, "valence_top_at": "near k = (0.43, 0.02, 0.31)", "distance_to_the_next_valence_band_eV": 0.54}, "structure": {"cell": {"a": 6.449, "b": 10.098, "c": 4.635, "beta": 95.23}, "sites": [["Ir", "4g", 0, 0.1685, 0], ["Se", "8j", 0.1952, 0.328, 0.291], ["F", "4i", 0.1374, 0, 0.2235]], "relaxed_in": "r²SCAN", "starting_structure": "a calculated one from the Alexandria database"}, "ground_state": {"method": "r²SCAN", "program": "dft", "energy_above_hull_meV_per_atom": 34, "magnetic_order": "none"}, "notes_on_the_results": {"notes": ["The gap of these bands, 0.40 eV, is well under HSE06's with spin–orbit coupling, 1.13, so a light band's mass is probably too light.", "The remaining notes are on the crystal's structure and ground state.", "In r²SCAN, a gap as narrow as this crystal's is often half the real one, or less."], "on_the_method": {"known_error": "These bands' gap is far from HSE06's, which our tests don't cover, and a light band's mass can then be off by a factor of two or more."}}, "run_times": {"this_property": ["r²SCAN single point with band energies, 2 runs (8 atoms, 160 k-points): 13 s (bands at 1 k-point) and 23 s (bands at 109 k-points) on 4 vCPUs (AMD EPYC).", "r²SCAN single point with band energies, 4 runs (8 atoms, 160 k-points): from 9 s (bands at 248 k-points) to 15 s (bands at 288 k-points) on 16 vCPUs (AMD EPYC), summing to 44 s.", "BoltzTraP2, band interpolation and Boltzmann transport (8 atoms, 3 bands, 605 irreducible k-points): 8 s on 4 vCPUs (Intel Xeon).", "Together these used 15 vCPU-minutes."]}}